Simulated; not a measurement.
{"property": "capture of carriers at a defect's level", "host": "bixbyite In₂O₃", "formula": "In2O3", "space_group": "Ia-3", "defect": "W on a site of In next to an interstitial O", "symbol": "W_In–O_i", "level": "(+3/+2)", "lies_on": "site 2 of In's 2 kinds (6 O at a mean 2.19 Å in the crystal)", "series": ["Capture at the levels of W_In–O_i in bixbyite In₂O₃", "Capture at the (+3/+2) level of W_In in bixbyite In₂O₃, alone and with a neighbouring defect", "Capture at the (+3/+2) level of O_i in bixbyite In₂O₃, alone and with a neighbouring defect"], "method": "Every value is calculated by DFT, and not measured, in our plane-wave PAW DFT code. Each is under its method's name: the screened hybrid HSE06; DD-r²SCAN, which is r²SCAN with a share of 1/ε∞ = 0.232 of unscreened exact exchange; the middle-range hybrid HISS; or plain r²SCAN, whose gap is too narrow. The cell has 160 sites, on r²SCAN's lattice, with one mean-value k-point and smooth cutoffs centred on 510 eV (HSE06 and HISS) and 540 eV (DD-r²SCAN and r²SCAN). Each charge's start came from a search of many sites, shapes and spins in r²SCAN and HSE06, on an earlier build. HSE06 relaxed those starts. To find two states that a downhill path joins, one charge's structure is then given the other charge and relaxed. Each method relaxed both states at those spins, and followed each along the line through the minima, with closed shells kept unpolarised. Lower electronic states were searched for at both minima's structures, and not at the other points. The points take a looser SCF tolerance than the default, which moved a test's energy by under 0.2 meV. Where the carrier leaves its orbital on the defect, the difference of the two curves is extended as a straight line. Levels have Kumagai and Oba's correction (Phys. Rev. B 89, 195205), and count from that method's own band edges. The ions beyond the cell are added, as a second vibration that a point charge displaces, to the relaxation energies, Huang–Rhys factors, light, barriers and cross-sections. Cross-sections follow Alkauskas, Yan and Van de Walle (Phys. Rev. B 90, 075202), on each method's anharmonic curves. All take HSE06's electron–phonon coupling with the bands within 26 meV of the edge, uncorrected for the cell's charge, and a point charge's Sommerfeld factor at HSE06's harmonic mean mass. That analysis is by our own code. There is no spin–orbit coupling, dispersion term, vibrational entropy or narrowing of the gap by vibrations.", "lab_check": {"result": "This kind missed most of the marks that were set before it was compared with measurements. Only its levels passed. The figures are HSE06's, mostly for Si, Ge and GaN, and no gate oxide or silicon nitride was checked.", "levels": "Passed in HSE06 and DD-r²SCAN, and missed in the other two. 55 of 57 were found, and missed by 0.13 eV on average (10% of the gap), and by up to 0.67. DD-r²SCAN's missed by 0.13, HISS's by 0.18 and r²SCAN's by 0.28. Differences within a host missed by 0.14 eV, which is 90% of their mean size, though those over 0.2 eV had the right sign in 93% of pairs. The only three in oxides (Ga₂O₃ and ZnO) were all about 0.4 eV too shallow (34 to 71% of their depth). HSE06's gaps of GaN and AlN are 8% too narrow, and the other hybrids' 5 to 16% too wide. Oxides' gaps may be further off.", "relaxation_energies": "Missed. 20 were too large by 0.17 eV on average (53% of the measured mean), as an offset and not a factor, and the other hybrids' were larger still. In GaN about 0.07 eV of that comes from how the measured ones are defined. Changes within a host were good to 28%, and those over 0.1 eV had the right sign in 96% of pairs. Ten phonon energies were 37% too low, largely as they leave out the ions beyond the cell.", "light": "Missed. All 16 energies were too low, by 0.45 eV on average (17%; DD-r²SCAN's missed by 12% and HISS's by 11%) and by up to 1.3 in ZnO, though changes over 0.2 eV within a host all had the right sign. Ten widths in GaN were within 11% on average, but their order was unreliable.", "cross_sections": "Missed badly. 30 of 44 got a value. The 16 that release under three times their relaxation energy were off by a median factor of 10, and by up to 10⁵. The other 14 were off by a median factor of about 6,000, and by up to 10¹⁰ or more, nearly all too low, as were all 7 at attractive centres.", "barriers": "Missed. The cross-sections' own had a value for only 11, which missed by 0.02 eV on average, or as much as their size. Of the 16 classical barriers on the curves, 8 were under 0.1 eV, and the rest were 0.12 to 2.3 eV. So a high barrier or a small cross-section here doesn't show that the real capture is slow."}, "known_error": "A random sample, of 69 levels of 25 defects, was repeated in HSE06 in a cell about twice as large, at one k-point. In gaps over 2 eV the levels moved by 0.3% of the gap on average, the relaxation energies by 1.5% of their mean and the barriers by 5% of theirs. In narrower gaps those were 1.3%, 7% and 27%, the last mostly in a few cases. Cross-sections typically moved under twofold, but at worst by over 10⁵ (in Ge). By the later, fuller set of those repeats, about one in nine distances between the minima, and one in seven Huang–Rhys factors, moved by 10% or more. Searching 26 crossings in all coordinates changed their barriers by about 20% of their mean, and lowered 5 by over 0.1 eV. In a small cell, VASP's HSE06 repeated 172 sums of the two relaxation energies to 0.3% of their mean in the wider gaps, and to 0.5% in the narrower. In one more it ended in another electronic state, and was 55% higher. A barrier that rests on an extended curve is rough. Searching 61 defects again, with three times the random moves, found a lower state at 7 of their 183 stable charges (4%).", "definitions": "Q is the mass-weighted distance along the straight line from the higher charge's minimum (x = 0) to the lower's (x = 1). A charge's relaxation energy is its energy at the other's structure above its own minimum. Its phonon energy is from the cell's curvature along Q about that minimum, and its Huang–Rhys factor counts the phonons in its relaxation. A barrier on the curves is the least classical energy at which the two states meet, with the carrier at its band's edge. Tunnelling or a crossing off the line can make a real activation energy far lower, and a repulsive centre's field adds to it. Marcus's is (released − λ)²/4λ, for the mean relaxation energy λ, where the two are within twofold. A capture is inverted if it releases more than the final charge's relaxation energy. Light's energies are vertical ones, between the level and that band's edge. They're given where they lie in the gap and both charges keep the carrier on the defect, and don't show that it glows. A width is at half height, for a Gaussian. It takes one vibration along the line for all those in the cell, and so is narrower than they would give wherever soft and stiff ones both take part. A cross-section is for direct capture by many phonons alone, into one final structure, and is the coefficient over √(3kT/m), with the density-of-states mass. It leaves out capture through excited or hydrogen-like states, other vibrations, Auger capture and light, so a real one can be far larger. The carrier is taken to be in its band, though many oxides trap holes by themselves. A host's atom between the sites, with an empty site beside it, has sometimes just swung aside by about 1 Å, with its bonds whole. A small v is a vacancy.", "notes_with_values_in_HSE06_unless_they_name_another_method": ["In this host HSE06 traps a hole with no defect, about 0.12 eV from its band's edge. So a defect binds one only by as much as its level is deeper than that.", "Some of these results are doubtful; see the notes after them."], "band_gap_eV": {"HSE06": 2.6, "DD-r²SCAN": 3.52, "HISS": 3.55, "r²SCAN": 1.67}, "level_above_valence_band_eV": {"HSE06": 1.34, "DD-r²SCAN": 1.66, "HISS": 1.91, "r²SCAN": 0.3}, "distance_between_the_minima_u½Å": {"HSE06": 3.77, "DD-r²SCAN": 3.72, "HISS": 3.75, "r²SCAN": 3.9}, "longest_move_of_an_atom_Å": {"HSE06": 0.48, "DD-r²SCAN": 0.47, "HISS": 0.47, "r²SCAN": 0.5}, "part_of_each_relaxation_energy_from_ions_beyond_the_cell_eV": 0.22, "states": [{"charge": 3, "net_spin_μB": 0, "structure_in_HSE06": "One O lies between the sites, with 1 O at 1.43 Å, 1 W at 2.01 Å and 1 In at 2.24 Å. One W lies on a 6-fold site of In, with 7 O at 1.84 to 2.06 Å. Those two atoms are 2.01 Å apart. Of the host's other atoms, these have drawn apart: In–O from 2.21 to 3.03 Å.", "relaxation_energy_eV": {"HSE06": 2.46, "DD-r²SCAN": 2.59, "HISS": 3.03, "r²SCAN": 1.48}, "phonon_energy_meV": {"HSE06": 60, "DD-r²SCAN": 61, "HISS": 64, "r²SCAN": 54}, "Huang_Rhys_factor": {"HSE06": 40.0, "DD-r²SCAN": 42.0, "HISS": 47.0, "r²SCAN": 27.0}}, {"charge": 2, "net_spin_μB": 1, "structure_in_HSE06": "One O lies between the sites, with 1 W at 1.89 Å, 4 O at 2.02 to 2.60 Å and 1 In at 2.20 Å. One W lies on a 6-fold site of In, with 7 O at 1.87 to 2.09 Å. Those two atoms are 1.89 Å apart. Of the host's other atoms, these have drawn apart: In–O from 2.21 to 3.06 Å.", "relaxation_is_a_rough_one_from_an_extended_curve_in": "HSE06, DD-r²SCAN and r²SCAN", "relaxation_energy_eV": {"HSE06": 3.38, "DD-r²SCAN": 3.5, "HISS": 1.7, "r²SCAN": 3.07}, "phonon_energy_meV": {"HSE06": 39, "DD-r²SCAN": 40, "HISS": 41, "r²SCAN": 34}, "Huang_Rhys_factor": {"HSE06": 85.0, "DD-r²SCAN": 85.0, "HISS": 39.0, "r²SCAN": 87.0}}], "electron_capture": {"reaction": "W_In–O_i(+3) + e⁻ → W_In–O_i(+2)", "centre": "attractive", "energy_released_eV": {"HSE06": 1.27, "DD-r²SCAN": 1.86, "HISS": 1.63, "r²SCAN": 1.37}, "barrier_rests_on_an_extended_curve_in": "HSE06, DD-r²SCAN, HISS and r²SCAN", "barrier_on_the_curves_eV": {"HSE06": "0.1 to 0.4, by where the extension begins", "DD-r²SCAN": "0.0 to 0.3, by where the extension begins", "HISS": "0.1 to 0.4, by where the extension begins", "r²SCAN": "0.1 to 0.3, by where the extension begins"}, "Marcus's_barrier_eV": {"HSE06": 0.23, "DD-r²SCAN": 0.12, "HISS": 0.06}, "no_cross_section": "No usable electron–phonon coupling was obtained."}, "hole_capture": {"reaction": "W_In–O_i(+2) + h⁺ → W_In–O_i(+3)", "centre": "repulsive", "energy_released_eV": {"HSE06": 1.34, "DD-r²SCAN": 1.66, "HISS": 1.91, "r²SCAN": 0.3}, "barrier_on_the_curves_eV": {"HSE06": 0.29, "DD-r²SCAN": 0.19, "HISS": 0.21, "r²SCAN": 0.58}, "Marcus's_barrier_eV": {"HSE06": 0.21, "DD-r²SCAN": 0.16, "HISS": 0.02}, "no_cross_section": "No usable electron–phonon coupling was obtained."}, "agreement_between_methods": {"the_level_lies": {"in the gap's upper half": "HSE06 and HISS", "in the gap's lower half": "DD-r²SCAN and r²SCAN"}, "the_electron's_capture_is": {"not inverted": "HSE06, DD-r²SCAN, HISS and r²SCAN"}, "the_hole's_capture_is": {"not inverted": "HSE06, DD-r²SCAN, HISS and r²SCAN"}, "range_of_λ_among_the_hybrids_as_percent_of_its_mean": 24}, "atoms_in_HSE06": {"orbital_that_takes_the_carrier": "By Löwdin's projections at x = 0.5 and one k-point, which can make like atoms differ, it has 45% on O1 (mostly p) and 42% on O2 (mostly p), and 1% on the half of the atoms that is furthest from the defect.", "bonds_and_near_distances_that_change_most_Å_from_+3_to_+2": ["O2–O1 1.427 → 2.025", "O1–W1 2.007 → 1.892", "O5–W1 1.945 → 2.058", "O5–In4 2.409 → 2.298", "In3–O2 2.271 → 2.168", "In2–O2 2.367 → 2.277"], "columns": "atom | place at x = 0, in Å from the defect's middle | move to x = 1, in Å | moments at x = 0 and 1, in μB | Bader charges likewise", "nearest_atoms": ["W1 | -0.70 0.12 0.71 | 0.11 -0.02 -0.12 | 0.00 -0.01 | 3.19 3.22", "O1 | 0.70 -0.12 -0.71 | 0.21 0.40 0.16 | 0.00 0.49 | -0.62 -0.90", "O2 | -0.12 -1.28 -0.67 | -0.08 -0.13 0.05 | 0.00 0.44 | -0.67 -0.98", "O3 | -1.57 0.90 -0.72 | 0.00 0.02 -0.05 | 0.00 -0.01 | -1.19 -1.22", "O4 | 0.49 1.50 1.30 | 0.01 0.03 0.07 | 0.00 0.03 | -1.23 -1.22", "O5 | -1.94 1.11 1.83 | 0.01 0.01 -0.07 | 0.00 0.00 | -1.27 -1.29", "O6 | -1.86 -1.34 1.28 | 0.02 0.01 -0.03 | 0.00 0.01 | -1.25 -1.26", "O7 | 0.66 -1.04 1.74 | 0.02 -0.01 0.06 | 0.00 0.00 | -1.28 -1.30", "In1 | 2.09 -0.24 -2.46 | -0.07 -0.01 0.08 | 0.00 0.00 | 1.99 2.00", "O8 | 3.01 -1.56 -0.93 | 0.00 0.00 0.01 | 0.00 0.00 | -1.30 -1.30", "In2 | 1.61 -2.61 0.24 | -0.05 0.04 -0.01 | 0.00 0.00 | 1.98 1.99", "O9 | 3.11 1.23 -1.35 | 0.07 0.00 -0.04 | 0.00 0.01 | -1.30 -1.29", "In3 | -0.66 -2.64 -2.41 | -0.02 0.02 0.05 | 0.00 0.01 | 1.99 2.00", "In4 | -2.88 2.64 0.23 | 0.02 -0.04 0.03 | 0.00 0.00 | 1.98 1.98"]}, "curves_in_HSE06": {"columns": "x | Q in u½Å | the cell's energy in eV above its own minimum, of W_In–O_i(+3) | of W_In–O_i(+2). Brackets mark a point that the curve leaves out, as one charge's electrons are changing their state there or before it, and a dash one that wasn't obtained.", "points": ["-0.51 | -1.93 | 2.658 | (3.832)", "-0.40 | -1.52 | 1.446 | (2.622)", "-0.28 | -1.07 | 0.632 | (1.810)", "-0.18 | -0.69 | 0.235 | (1.414)", "0.00 | 0.00 | 0.000 | (1.180)", "0.25 | 0.94 | 0.296 | (1.468)", "0.50 | 1.89 | 0.947 | 0.816", "0.75 | 2.83 | 1.665 | 0.180", "1.00 | 3.77 | 2.235 | 0.000", "1.21 | 4.58 | 2.573 | 0.104", "1.52 | 5.75 | (2.965) | 0.530", "1.92 | 7.25 | (3.603) | 1.290", "2.41 | 9.09 | – | 3.079"]}, "repeats": {"HSE06_in_80_sites_at_one_k_point": {"note": "A relaxation energy is a rough one, from an extended curve.", "level_above_valence_band_eV": 1.32, "distance_u½Å": 3.75, "relaxation_energies_eV": [2.52, 3.65], "barriers_eV": {"hole": 0.31}}, "HSE06_in_320_sites_at_one_k_point": {"note": "A relaxation energy is a rough one, from an extended curve.", "level_above_valence_band_eV": 1.35, "distance_u½Å": 3.97, "relaxation_energies_eV": [2.44, 3.4], "barriers_eV": {"electron": "0.1 to 0.4, by where the extension begins", "hole": 0.29}}}, "host_crystal": {"primitive_cell_Å": ["5.0785 5.0785 5.0785", "5.0785 -5.0785 -5.0785", "-5.0785 5.0785 -5.0785"], "supercell_matrix": [[-1, 1, 0], [-1, -1, -2], [-1, -2, -1]], "nearest_image_Å": 14.4, "means_over_directions_in_r²SCAN": {"optical_permittivity": 4.31, "static_permittivity": 10.5, "mean_longitudinal_optical_phonon_meV": 70}, "masses_of_one_band_and_valley_in_HSE06": {"electron": {"density_of_states": 0.22, "harmonic_mean": 0.22}, "hole": {"density_of_states": 5.0, "harmonic_mean": 4.4}}}, "notes_on_the_results": {"notes_with_values_in_HSE06_unless_they_name_another_method": ["At the other charge's structure W_In–O_i(+3) has a lower electronic state than the one whose values are given: by 0.28 eV in HSE06 (net spin 2 μB), 0.36 eV in DD-r²SCAN (net spin 2 μB), 0.39 eV in HISS (net spin 0 μB) and 0.27 eV in r²SCAN (net spin 2 μB).", "W_In–O_i(+2) is never the lowest charge (a negative U), by at least 0.21 eV: +3 and +1 are equal at 1.12 eV from the valence band's edge.", "In DD-r²SCAN and HISS the carrier changes its orbital on the defect between the minima. The curves keep to one orbital, so barriers beyond that change are less sure.", "In r²SCAN the relaxation energy of W_In–O_i(+3) is from a calculated point that the curves leave out, where the carrier has partly spread. The extended curve passes above it, at 1.64 eV, since the spreading lowers that point and the extension can overshoot."]}, "run_times": ["HSE06 relaxation and search for lower electronic states in our DFT code, 3 runs (161 atoms): 28 to 31 s each on one H100.", "HSE06 in our DFT code: both charges' relaxations, the points of both curves, and the searches for lower electronic states, 3 runs (81 to 321 atoms): 107 to 800 s each on one H100.", "HSE06 relaxation of the perfect supercell, and band edges in the primitive cell, in our DFT code, 2 runs (80 to 160 atoms): 11 to 18 s each on one H200.", "DD-r²SCAN in our DFT code: both charges' relaxations, the points of both curves, and the searches for lower electronic states (161 atoms): 381 s on one H100.", "DD-r²SCAN relaxation of the perfect supercell, and band edges in the primitive cell, in our DFT code (160 atoms): 17 s on one H100.", "HISS in our DFT code: both charges' relaxations, the points of both curves, and the searches for lower electronic states (161 atoms): 363 s on one H100.", "HISS relaxation of the perfect supercell, and band edges in the primitive cell, in our DFT code (160 atoms): 38 s on one H200.", "r²SCAN in our DFT code: both charges' relaxations, the points of both curves, and the searches for lower electronic states (161 atoms): 1,179 s on 32 vCPUs (Intel Xeon 6975P-C).", "r²SCAN relaxation of the perfect supercell, and band edges in the primitive cell, in our DFT code (160 atoms): 28 s on 32 vCPUs (AMD EPYC).", "HSE06 relaxation of the perfect supercell, and band edges in the primitive cell, in our DFT code (320 atoms): 21 s on one H100.", "HSE06 search for the two states' crossing in all coordinates, in our DFT code, 2 runs (161 atoms): 599 to 1,188 s each on one H100."]}